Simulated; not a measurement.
{"formula": "La2AlVO6", "space_group": "P2_1/c", "property": "phonon spectrum", "method": {"name": "harmonic phonons by finite displacements in r²SCAN+U", "program": "The DFT code for the forces and phonopy 4.13 for the interpolation, with our own scripts for the force constants and sums", "known_error": "In our tests of r²SCAN on magnetic insulators, mostly with a U, the highest optical frequency at Γ, without any longitudinal shift, was typically 1% from the measured one and at worst 35% (17 crystals), and the entropy, which lacks the spins' part, up to 22% too low (4)."}, "notes": ["The force constants are from frozen waves at 8 distinct wavevectors, on a superlattice that is at least 10 Å across.", "The LO–TO splitting is from Born charges and ε∞ found by perturbation theory with PBEsol+U, on the crystal as relaxed in PBEsol+U, with a U of 2.4 eV on V, so the longitudinal modes and the highest frequency are less sure than the rest.", "The sums over the modes are given whether or not the crystal survives to each temperature, and leave out anharmonicity, thermal expansion and the spins' part.", "An instability between the calculated wavevectors could be missed, as could a weak one to a uniform strain.", "The Debye temperature is that of a Debye spectrum with the same mean frequency, and can lie far from the usual one, which rests on the sound waves.", "The dispersion's lines are in the reciprocal axes of the conventional cell, and run from Γ up to the wave that doubles the primitive cell. A point with * is interpolated, which is least sure for the lowest branches, and can make a real mode imaginary. At ζ = 0 the longitudinal modes have their shift for that direction.", "Wavevectors q are in the reciprocal axes of the conventional cell.", "The remaining notes are on the crystal's structure and ground state.", "In our tests on oxides, the gap in r²SCAN with a U missed measured ones by 0.5 eV on average, and was about as often too wide as too narrow.", "r²SCAN+U can choose the wrong magnetic order, or give one to a crystal that really has none."], "structure": {"cell": {"a": 5.454, "b": 5.414, "c": 9.53, "beta": 124.85}, "sites": [["La", "4e", 0.2469, 0.0123, 0.7497], ["Al", "2a", 0, 0, 0], ["V", "2d", 0.5, 0, 0.5], ["O", "4e", 0.1974, 0.2394, 0.4672], ["O", "4e", 0.2266, 0.7302, 0.4669], ["O", "4e", 0.3028, 0.0043, 0.2398]], "relaxed_in": "r²SCAN+U (U = 1 eV on V)", "starting_structure": "a calculated one from the Alexandria database"}, "values": {"has_imaginary_modes": false, "highest_frequency_cm-1": 750, "optical_frequencies_at_gamma_cm-1": [44, 78, 87, 91, 104, 120, 131, 136, 136, 142, 153, 161, 172, 177, 180, 202, 205, 237, 250, 257, 266, 292, 310, 315, 316, 324, 330, 340, 342, 350, 363, 372, 376, 379, 389, 409, 439, 443, 455, 456, 462, 479, 485, 510, 513, 516, 523, 544, 581, 582, 593, 597, 618, 624, 631, 738, 750], "frequencies_at_zone_boundary_cm-1": {"q = (0, 0, 1/2)": [42, 42, 72, 72, 108, 108, 115, 115, 122, 122, 126, 126, 153, 153, 172, 172, 180, 180, 191, 191, 249, 249, 270, 270, 293, 293, 325, 325, 333, 333, 341, 341, 355, 355, 372, 372, 392, 392, 416, 416, 468, 468, 473, 473, 497, 497, 512, 512, 514, 514, 560, 560, 595, 595, 619, 619, 668, 668, 746, 746], "q = (1/2, 1/2, 1/2)": [84, 84, 86, 86, 98, 98, 113, 113, 127, 127, 129, 129, 202, 202, 211, 211, 216, 216, 269, 269, 279, 279, 287, 287, 299, 299, 325, 325, 326, 326, 341, 341, 362, 362, 375, 375, 380, 380, 386, 386, 474, 474, 486, 486, 497, 497, 517, 517, 547, 547, 577, 577, 595, 595, 620, 620, 676, 676, 711, 711], "q = (0, 1/2, 0)": [84, 84, 100, 100, 109, 109, 126, 126, 127, 127, 137, 137, 182, 182, 199, 199, 219, 219, 222, 222, 252, 252, 276, 276, 315, 315, 322, 322, 331, 331, 349, 349, 369, 369, 372, 372, 412, 412, 416, 416, 444, 444, 455, 455, 506, 506, 514, 514, 520, 520, 558, 558, 574, 574, 607, 607, 723, 723, 724, 724], "q = (1/2, 1/2, 0)": [86, 86, 89, 89, 104, 104, 108, 108, 137, 137, 144, 144, 197, 197, 221, 221, 240, 240, 253, 253, 256, 256, 268, 268, 314, 314, 319, 319, 328, 328, 336, 336, 365, 365, 366, 366, 395, 395, 421, 421, 439, 439, 463, 463, 505, 505, 532, 532, 544, 544, 575, 575, 595, 595, 612, 612, 691, 691, 711, 711], "q = (1/2, 0, 1/2)": [87, 87, 88, 88, 103, 103, 111, 111, 125, 125, 134, 134, 170, 170, 194, 194, 200, 200, 219, 219, 240, 240, 261, 261, 284, 284, 307, 307, 340, 340, 342, 342, 363, 363, 390, 390, 398, 398, 428, 428, 443, 443, 452, 452, 510, 510, 515, 515, 526, 526, 575, 575, 582, 582, 591, 591, 728, 728, 731, 731], "q = (1/2, 0, 0)": [88, 92, 93, 99, 101, 109, 113, 114, 117, 120, 129, 130, 170, 182, 188, 192, 203, 203, 220, 227, 228, 233, 251, 256, 290, 300, 320, 328, 330, 338, 342, 343, 343, 370, 383, 389, 389, 403, 418, 422, 447, 449, 455, 458, 494, 504, 510, 512, 527, 531, 561, 564, 588, 591, 592, 599, 729, 732, 735, 736], "q = (0, 1/2, 1/2)": [92, 92, 101, 101, 111, 111, 113, 113, 126, 126, 131, 131, 179, 179, 205, 205, 206, 206, 225, 225, 276, 276, 294, 294, 301, 301, 317, 317, 329, 329, 340, 340, 366, 366, 370, 370, 406, 406, 429, 429, 447, 447, 457, 457, 496, 496, 507, 507, 521, 521, 540, 540, 591, 591, 607, 607, 726, 726, 729, 729]}, "dispersion_cm-1": {"(ζ, 0, 0)": {"ζ = 0": [0, 0, 0, 44, 78, 87, 91, 104, 120, 131, 136, 137, 142, 153, 161, 174, 177, 202, 205, 237, 237, 250, 259, 266, 292, 310, 315, 316, 324, 335, 340, 347, 350, 370, 372, 379, 382, 409, 424, 439, 451, 456, 462, 479, 485, 510, 513, 516, 523, 544, 546, 582, 592, 593, 597, 618, 631, 703, 738, 750], "ζ = 1/4*": [64, 64, 76, 85, 98, 106, 118, 119, 122, 129, 135, 137, 147, 156, 166, 174, 185, 197, 220, 226, 237, 253, 256, 265, 274, 282, 317, 322, 333, 336, 341, 348, 360, 373, 376, 388, 393, 399, 421, 434, 448, 451, 452, 468, 494, 511, 513, 514, 517, 535, 556, 572, 589, 591, 594, 599, 688, 715, 739, 748], "ζ = 1/2": [88, 92, 93, 99, 101, 109, 113, 114, 117, 120, 129, 130, 170, 182, 188, 192, 203, 203, 220, 227, 228, 233, 251, 256, 290, 300, 320, 328, 330, 338, 342, 343, 343, 370, 383, 389, 389, 403, 418, 422, 447, 449, 455, 458, 494, 504, 510, 512, 527, 531, 561, 564, 588, 591, 592, 599, 729, 732, 735, 736]}, "(0, ζ, 0)": {"ζ = 0": [0, 0, 0, 44, 78, 87, 91, 104, 120, 131, 137, 138, 142, 161, 172, 177, 180, 202, 205, 219, 237, 250, 257, 269, 292, 310, 315, 317, 324, 330, 342, 350, 363, 370, 376, 379, 389, 409, 415, 439, 443, 455, 462, 479, 485, 510, 513, 516, 523, 528, 545, 581, 583, 593, 618, 624, 631, 690, 738, 750], "ζ = 1/4*": [53, 57, 75, 88, 104, 108, 113, 128, 129, 131, 139, 141, 149, 162, 174, 180, 195, 213, 218, 228, 252, 258, 267, 272, 298, 301, 314, 318, 322, 325, 342, 363, 365, 371, 382, 384, 397, 400, 422, 432, 446, 448, 458, 463, 474, 512, 515, 518, 529, 536, 544, 568, 576, 579, 612, 617, 674, 702, 736, 746], "ζ = 1/2": [84, 84, 100, 100, 109, 109, 126, 126, 127, 127, 137, 137, 182, 182, 199, 199, 219, 219, 222, 222, 252, 252, 276, 276, 315, 315, 322, 322, 331, 331, 349, 349, 369, 369, 372, 372, 412, 412, 416, 416, 444, 444, 455, 455, 506, 506, 514, 514, 520, 520, 558, 558, 574, 574, 607, 607, 723, 723, 724, 724]}, "(0, 0, ζ)": {"ζ = 0": [0, 0, 0, 44, 78, 87, 91, 104, 120, 131, 136, 137, 142, 153, 161, 177, 180, 202, 205, 237, 245, 250, 258, 266, 292, 310, 315, 316, 324, 330, 340, 342, 350, 363, 372, 379, 388, 409, 413, 439, 454, 456, 462, 479, 485, 510, 513, 516, 523, 523, 544, 582, 593, 597, 618, 623, 631, 673, 738, 750], "ζ = 1/4*": [30, 40, 43, 71, 86, 89, 100, 116, 122, 126, 131, 135, 144, 157, 157, 170, 183, 191, 201, 221, 236, 264, 267, 271, 280, 306, 316, 324, 328, 336, 336, 338, 350, 363, 368, 382, 396, 399, 405, 430, 460, 462, 474, 476, 482, 510, 511, 513, 516, 530, 538, 576, 594, 596, 618, 622, 649, 674, 741, 750], "ζ = 1/2": [42, 42, 72, 72, 108, 108, 115, 115, 122, 122, 126, 126, 153, 153, 172, 172, 180, 180, 191, 191, 249, 249, 270, 270, 293, 293, 325, 325, 333, 333, 341, 341, 355, 355, 372, 372, 392, 392, 416, 416, 468, 468, 473, 473, 497, 497, 512, 512, 514, 514, 560, 560, 595, 595, 619, 619, 668, 668, 746, 746]}}, "density_of_states": {"bin_width_cm-1": 40, "percent_of_modes": [0, 2, 11, 8, 5, 7, 7, 7, 8, 8, 5, 6, 6, 5, 6, 3, 0, 3, 3]}, "mean_frequency_cm-1": 349, "mean_frequency_by_element_cm-1": {"La": 130, "Al": 418, "V": 322, "O": 415}, "debye_temperature_of_the_mean_frequency_K": 670, "widest_gap_cm-1": 7, "branch_groups": [{"branches": 56, "range_cm-1": [0, 624], "kinetic_energy_percent": {"O": 58, "La": 21, "V": 11, "Al": 10}}, {"branches": 4, "range_cm-1": [631, 750], "kinetic_energy_percent": {"O": 92}}], "zero_point_energy_meV_per_atom": 64.9, "vibrational_free_energy_meV_per_atom": {"50 K": 65, "100 K": 63, "200 K": 54, "298 K": 38, "600 K": -49, "1000 K": -220}, "vibrational_entropy_J_per_K_mol_atoms": {"50 K": 1.2, "100 K": 4.7, "200 K": 12.6, "298 K": 19.5, "600 K": 34.6, "1000 K": 46.8}, "isochoric_heat_capacity_J_per_K_mol_atoms": {"50 K": 2.9, "100 K": 7.7, "200 K": 15.3, "298 K": 19.3, "600 K": 23.2, "1000 K": 24.3}, "isochoric_specific_heat_at_298_K_J_per_g_K": 0.427, "mean_on_site_force_constant_N_per_m": {"La": 180, "Al": 300, "V": 354, "O": 190}, "rms_displacement_along_one_axis_at_298_K_Å": {"La": 0.069, "Al": 0.058, "V": 0.054, "O": 0.081}, "rms_displacement_along_one_axis_at_0_K_Å": {"La": 0.033, "Al": 0.042, "V": 0.035, "O": 0.057}, "rms_displacement_by_axis_at_298_K_Å": {"La": {"a": 0.067, "b": 0.072, "c": 0.069}, "Al": {"a": 0.057, "b": 0.057, "c": 0.058}, "V": {"a": 0.054, "b": 0.055, "c": 0.053}, "O": {"a": 0.079, "b": 0.084, "c": 0.08}}}, "ground_state": {"method": "r²SCAN+U", "program": "dft", "energy_above_hull_meV_per_atom": 9, "magnetic_order": "antiferromagnetic"}, "notes_on_the_results": {"notes": ["The optical frequencies at Γ are without the shift of the longitudinal modes, which takes none above the highest.", "The zone's boundary is listed only where a wave doubles the cell. The softest mode there has 65% of its kinetic energy on La and 32% on O, and moves the atoms mostly along b. O moves furthest.", "The forces are those of its calculated antiferromagnetic order at 0 K."]}, "run_times": {"this_property": ["r²SCAN+U single point, 145 runs (spin-polarised): from 35 s (20 atoms, 128 k-points) to 3.2 min (40 atoms, 64 k-points) on 16 vCPUs (AMD EPYC), summing to 4.3 h.", "PBEsol+U single point, 4 runs (20 atoms, spin-polarised): from 11 s (24 k-points, light settings) to 24 s (36 k-points) on 4 vCPUs (AMD EPYC), summing to 66 s.", "PBEsol+U single point (20 atoms, 200 k-points, spin-polarised): 36 s on 16 vCPUs (AMD EPYC).", "PBEsol+U search for the lowest filling of the orbitals, 2 runs (20 atoms, 12 k-points, spin-polarised, light settings): 14 to 75 s each on 4 vCPUs (AMD EPYC).", "PBEsol+U relaxation (20 atoms, 36 k-points, spin-polarised, 10 steps): 34 s on 16 vCPUs (AMD EPYC).", "PBEsol+U single point with band energies, 2 runs (20 atoms, 200 k-points, spin-polarised): 25 s (bands at 14 k-points) and 42 s (bands at 152 k-points) on 16 vCPUs (AMD EPYC).", "PBEsol+U DFPT permittivity and Born charges with their ground state (20 atoms, 96 k-points, further k-points of its own for the field's response, spin-polarised): 3.8 min on 16 vCPUs (AMD EPYC).", "phonopy, phonon spectrum and thermal properties from given force constants (20 atoms): 6 s on 4 vCPUs (AMD EPYC).", "phonopy, phonon density of states from given force constants (20 atoms): 4 s on 4 vCPUs (AMD EPYC).", "phonopy, phonon dispersion from given force constants (20 atoms): 2 s on 4 vCPUs (AMD EPYC).", "Together these used 71 vCPU-hours."]}}